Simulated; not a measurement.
{"formula": "Ba3Nb16O23", "space_group": "Cmmm", "property": "lattice thermal conductivity", "of": {"temperature_K": 600}, "method": {"name": "the phonons' Boltzmann equation with three-phonon, four-phonon and isotope scattering but none by electrons, and wave-like tunnelling between branches, on forces from r²SCAN", "program": "The DFT code, phono3py 4.13 and FourPhonon 1.3, with our own scripts for the force constants", "known_error": "Our test against measurement left out runs that failed such a check."}, "notes": ["The crystal is taken as perfectly ordered, and any mixing of its elements on one kind of site, as in a solid solution, would usually lower the conductivity, and greatly if their masses differ widely.", "In r²SCAN the crystal has no gap, or one of under 0.1 eV. Heat that electrons carry, which is most of a good metal's, is left out, and so is their scattering of phonons. In our test, InAs, InSb and black phosphorus, whose calculated gaps are under 0.1 eV, came within 13% of their measured conductivities. Cu, TiC and θ-TaN came within 15% of the lattice's part in published calculations that have that scattering, but W was 4 times as high. Al was about 2 to 3.5 times as high as published even without it. TiN, HfN, TaC and NbC, which were checked for their high values, were 4 to 9 times as high as published lattice parts.", "An element's sites are numbered in the order in which the structure lists them.", "The supercells' electrons are smeared by 0.2 eV, which weakens any anomaly that comes from the Fermi surface.", "Wavevectors q are in the reciprocal axes of the conventional cell. After ≡ comes the shortest equivalent one."], "caution": "Some of these results are doubtful; see the notes after them.", "values": {"conductivity_W_per_m_K": null}, "structure": {"cell": {"a": 12.492, "b": 20.965, "c": 4.167}, "sites": [["Ba", "2a", 0, 0, 0], ["Ba", "4i", 0, 0.201, 0], ["Nb", "4h", 0.3274, 0, 0.5], ["Nb", "4j", 0, 0.3989, 0.5], ["Nb", "8p", 0.1711, 0.3983, 0], ["Nb", "8q", 0.1667, 0.3048, 0.5], ["Nb", "8q", 0.169, 0.101, 0.5], ["O", "2c", 0.5, 0, 0.5], ["O", "4g", 0.334, 0, 0], ["O", "4h", 0.1596, 0, 0.5], ["O", "4i", 0, 0.4035, 0], ["O", "4j", 0, 0.1032, 0.5], ["O", "4j", 0, 0.2988, 0.5], ["O", "8p", 0.1598, 0.3005, 0], ["O", "8p", 0.1615, 0.0993, 0], ["O", "8q", 0.1665, 0.1996, 0.5]], "relaxed_in": "r²SCAN", "starting_structure": "a calculated one from the Materials Project"}, "ground_state": {"method": "r²SCAN", "program": "dft", "energy_above_hull_meV_per_atom": 0, "magnetic_order": "none"}, "notes_on_the_results": {"notes": ["The conductivity isn't settled, since the mesh of phonons is too coarse for it.", "The solution itself came to 3.87 W/(m K), as a mean over directions. That and the figures below may be far off, and count as no values. The force constants were fitted to the forces in 36 randomly displaced supercells, without the long-range forces of Born charges, which need a gap.", "By direction, the solution came to 2.69 W/(m K) in the plane of a and b, and 6.23 along c.", "The heat capacity is 3.00 MJ/(m³ K). In displacements as large as classical thermal motion's, the cubic forces are 19% of the harmonic ones. The strongest bonds set that figure, which says little of a loosely held atom. Over all the modes, most of which carry little heat, the phonons' widths are on average 1.9% of their frequencies. Four-phonon collisions make 8% of the scattering of those that carry the heat.", "Half of the heat is carried by phonons below 79 cm⁻¹, and nine tenths below 289, in a spectrum that reaches 636. Half is carried by free paths of over 13 nm, in modes that hold 0.98% of the heat capacity. Half is carried by phonons that are faster than 3.0 km/s, and half by those that live longer than 5.5 ps. These medians follow whichever modes still carry the heat, so more scattering can raise them. Those figures are of the mean over directions. In the worst one, half of the heat is carried by modes that hold 0.09% of the heat capacity, and the carriers' velocities have a median component that way of 3.0 km/s, and their lifetimes a median of 10 ps. In the best, those are 2.8%, 2.0 km/s and 3.1 ps.", "By frequency, in steps of 100 cm⁻¹ from zero, the shares of the heat are 54, 26, 10, 3, 1 and 6%. By branch, counted from the lowest at each wavevector, the first 6 carry 19, 18, 12, 1, 1 and 1%, and the other 120 together 48%.", "These are the 8 modes with the largest shares of the heat on this mesh of 126 wavevectors, each with its number of equivalent wavevectors, its frequency, speed and lifetime, and their joint share: branch 3 at q = (1/3, 1/3, 0), ×4, 66 cm⁻¹, 5.6 km/s, 11 ps, 4.0%; branch 3 at q = (0, 1/3, 0), ×2, 36 cm⁻¹, 6.6 km/s, 22 ps, 3.1%; branch 2 at q = (1/3, 1/3, 0), ×4, 38 cm⁻¹, 3.4 km/s, 21 ps, 2.9%; branch 2 at q = (1/3, 0, 0), ×2, 34 cm⁻¹, 3.6 km/s, 29 ps, 2.7%; branch 1 at q = (0, 1/3, 1/7), ×4, 47 cm⁻¹, 3.6 km/s, 14 ps, 2.7%; branch 2 at q = (0, 1/3, 0), ×2, 19 cm⁻¹, 3.5 km/s, 62 ps, 2.5%; branch 1 at q = (0, 1/3, 0), ×2, 19 cm⁻¹, 3.5 km/s, 60 ps, 2.4%; branch 3 at q = (1/3, 0, 0), ×2, 58 cm⁻¹, 5.7 km/s, 10 ps, 2.3%. The modes nearest Γ also stand for the longer waves that the mesh misses, so their shares, and those of the lowest frequencies, depend on the mesh.", "It would be 10% higher without four-phonon scattering, the same with one isotope of each element, and 2% lower by relaxation times, which treat every collision as resisting the flow. Tunnelling between modes gives 12% of it, or 0.48 W/(m K), which is left out of the shares of the heat above. Our own correction for the longest sound waves, which phono3py's mesh samples poorly, gives 10% of the conductivity. In grains of 100 nm, whose walls scatter every phonon, it is 3.12 W/(m K), or 81% as much. Of the heat in those grains, tunnelling aside, half is carried below 116 cm⁻¹ and nine tenths below 360, and the lowest three branches carry 37%. With the bulk crystal's tunnelling, the conductivity within such a grain is 1.95 W/(m K) along a, 1.90 along b and 5.51 along c. Tunnelling isn't calculated again for the mean values without four-phonon scattering, with one isotope of each element and in grains, but is held at 0.48 W/(m K).", "By the fitted force constants, the lowest optical mode at Γ is 79 cm⁻¹, moving the atoms mostly along c, with 98% of its kinetic energy on Ba (84% on Ba1 and 13% on Ba2); and the lowest mode of the waves that double the cell, at the zone-boundary point q = (1, 0, 0) ≡ (0, 1, 0), is 49 cm⁻¹, moving the atoms mostly along c, with 66% of its kinetic energy on Nb (18% on Nb3 and 16% on Nb5), 21% on Ba (20% on Ba1) and 13% on O.", "A separate calculation of its harmonic spectrum, by frozen waves, found no imaginary mode at its own wavevectors."]}, "run_times": {"this_property": ["Drawing of randomly displaced supercells: 3 s on 4 vCPUs (AMD EPYC).", "r²SCAN single point, 40 runs: from 46 s (126 atoms, 2×2×2 k-mesh) to 6.2 min (210 atoms, 18 k-points) on 16 vCPUs (AMD EPYC), summing to 89 min.", "phono3py and FourPhonon, phonon Boltzmann transport with three-phonon scattering and randomly sampled four-phonon processes, after a fit of force constants to given forces (42 atoms, 126 three-phonon q-points): 9.1 min on 16 vCPUs (Intel Xeon).", "Together these used 26 vCPU-hours."]}}